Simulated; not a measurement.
{"material": "amorphous SiO₂/largely crystalline HfO₂ with an oxide layer of 75% Eu and 25% U", "family": "dipole layers between amorphous silica and largely crystalline hafnia", "design": {"dopant": "Eu", "codopant": "U", "share": 25}, "added_cations_1e14_per_cm2": {"Eu": 5.44, "U": 1.81}, "method": "Learned potentials made this structure. NEP89 quenched the two films, and PET-MAD relaxed them, and then, with every mass set to 25 u, melted the middle of the stack at 5000 K, held it at 3200 K for 4.5 ps, cooled it to 1400 K in 9 ps and then to 100 K, and relaxed it. r²SCAN in VASP at 420 eV (PAW, Γ point, dipole correction) then relaxed it for up to 12 steps, towards 0.12 eV/Å. Atoms tagged 0 stayed where the potentials put them, and those tagged 2 moved as one body. A threshold shift is the vacuum step of a blank, which is the same stack with a layer of HfO₂, less this stack's. The learned potential is poor for open 4f shells, so it melted Y in place of Eu, and only the DFT relaxation tells the two apart. There Eu is trivalent, with its 4f electrons held in the core, so their levels are left out of the gap. Our DFT code has no PAW file of Eu, Gd or Yb with 4f in the core, so VASP calculated these cells. The undoped ones are our DFT code's.", "check_against_measurements": "This method missed its check: for six elements, differences between mean shifts were 0.32 V off, where 0.25 was allowed and predicting no change gives 0.44. That supports a large change's direction, and not its size. The other quantities are unchecked. No measured shift was compared for Eu. No measured shift was compared for U.", "limits": "There is no silicon channel, gate metal or fixed charge, and the layer was put at the interface by hand. The potentials have no explicit long-range electrostatics. PET-MAD's energies favour large dipoles more than r²SCAN's do, so it probably exaggerates differences between layers. The slab's free faces can set its gap. The melt's height is fixed by an assumed volume for each oxide, which the added thickness mostly repeats.", "note": "This is one small glass. Its step scatters from glass to glass by 0.6 to 1.2 V, depending on the layer, so only the mean of many is a prediction. A state's shares are of its weight inside VASP's PAW spheres, and another division would give other shares.", "zero_of_the_shifts": "The blank only adds HfO₂ to HfO₂, which should shift nothing, yet its vacuum step lies 0.26 ± 0.05 V from that of the stack with no layer, for an unknown cause. So the zero of these shifts is unsure by about that much, and those from the blank were mostly more negative than the measured ones.", "threshold_shift_of_all_cells_V": {"mean": -0.337, "standard_error": 0.071, "cells": 123, "mean_from_the_stack_with_no_layer": -0.099}, "r2SCAN": {"vacuum_step_hafnia_less_silica_eV": 0.019, "slab_gap_eV": 1.583, "highest_filled_state_shares": {"O": 0.95, "Si": 0.0, "Hf": 0.05, "Eu": 0.0, "U": 0.0}, "lowest_empty_state_shares": {"O": 0.04, "Si": 0.0, "Hf": 0.0, "Eu": 0.01, "U": 0.95}, "threshold_shift_V": -0.566, "largest_force_left_eV_per_angstrom": 0.568, "dopants": {"Eu": {"effective_coordination_number": 5.55, "oxygen_bond_angstrom": 2.337, "share_of_its_oxygens_on_Si": 0.52, "share_of_its_oxygens_on_Hf": 0.48}, "U": {"effective_coordination_number": 5.21, "oxygen_bond_angstrom": 2.061, "share_of_its_oxygens_on_Si": 0.09, "share_of_its_oxygens_on_Hf": 0.64}}, "Si_O_Si_bridges": 42, "oxygens_on_one_Si": 12, "O_O_bonds": 0}, "structure_from_the_learned_potentials": {"cell_angstrom": [10.5, 10.5, 30.0], "elements": "O O Si Si O O O O O Si O O O Si Si Si O O Si O Si O O Si O Si O Si O O O O O O O Si Si O Si O Si Si Si O O O Si Si O Si O O O O Si O O Si O O O O O O Si O O O O O Si O Hf O O O O Hf Hf Hf O O O O O Hf O Hf O Hf O O O O Hf Hf O O Hf O O O Hf Hf Hf O O O O Hf O O Hf O O Hf Hf O O O O O O O O Hf O Hf O O O O Hf O O O Hf Hf O Hf O O Hf O O Eu O O U O O O Eu O Eu O O O O O O Eu U O Eu Eu O", "tags": "01011100010100111110101100111011011000000010000101000001101110110101001122121222111121212111222212121112122211222112112212211112111212212221121211111111111111111111111", "positions_angstrom": [[4.548, 9.423, 6.492], [9.814, 3.49, 9.562], [1.286, 8.733, 9.102], [0.511, 2.466, 10.076], [5.122, 0.286, 12.791], [3.658, 1.731, 11.11], [8.358, 1.677, 8.663], [8.595, 7.397, 7.956], [8.01, 4.345, 7.768], [4.3, 5.49, 10.258], [7.079, 8.586, 6.003], [1.649, 3.606, 10.492], [4.397, 6.359, 8.879], [4.321, 5.8, 7.383], [5.347, 9.157, 12.493], [3.684, 1.15, 12.605], [8.916, 8.733, 10.202], [7.875, 5.054, 12.37], [9.079, 5.848, 11.687], [0.946, 1.65, 8.645], [9.363, 7.405, 9.344], [2.76, 8.645, 8.414], [5.936, 1.477, 9.898], [6.223, 10.334, 17.094], [8.089, 6.135, 5.777], [7.242, 4.876, 6.423], [6.804, 9.041, 11.768], [4.532, 2.33, 9.891], [3.826, 2.208, 13.793], [6.336, 0.711, 5.521], [3.988, 8.801, 11.568], [2.815, 5.856, 10.9], [6.229, 2.314, 7.56], [5.186, 8.242, 13.758], [2.362, 4.601, 12.976], [0.662, 1.818, 7.034], [0.393, 9.435, 6.427], [3.767, 2.085, 8.494], [6.037, 2.273, 5.962], [2.039, 2.406, 6.458], [8.977, 3.139, 8.232], [6.831, 1.205, 8.561], [2.401, 9.157, 11.926], [0.237, 0.528, 6.128], [6.647, 10.227, 7.94], [4.456, 2.57, 5.822], [3.451, 2.866, 7.077], [8.425, 8.834, 11.746], [1.895, 8.942, 5.985], [1.656, 4.824, 11.539], [9.952, 2.892, 6.949], [6.951, 3.549, 5.451], [3.434, 4.455, 7.359], [9.718, 8.455, 5.834], [8.378, 7.651, 6.369], [4.626, 3.943, 9.978], [5.354, 5.847, 11.482], [3.227, 8.516, 6.84], [0.172, 1.682, 11.428], [0.13, 5.37, 11.894], [6.067, 3.278, 12.306], [3.613, 6.975, 6.512], [5.575, 5.318, 13.948], [9.23, 9.797, 12.735], [6.135, 9.835, 6.442], [8.816, 6.099, 10.124], [0.512, 7.299, 9.278], [1.819, 8.031, 12.924], [0.296, 9.447, 8.04], [5.799, 5.492, 6.817], [6.251, 4.842, 12.559], [1.535, 9.36, 10.573], [1.629, 0.073, 23.019], [5.464, 8.827, 22.54], [2.572, 9.402, 16.657], [0.26, 0.077, 24.492], [3.088, 9.23, 19.641], [9.466, 1.823, 24.12], [1.628, 7.073, 23.018], [9.466, 8.821, 24.122], [7.092, 5.742, 17.697], [9.308, 4.143, 16.884], [1.533, 0.159, 20.996], [3.833, 3.524, 16.436], [5.509, 7.076, 24.498], [0.672, 3.209, 17.019], [8.32, 0.073, 24.548], [1.957, 6.348, 16.984], [2.741, 1.823, 22.736], [0.704, 9.424, 16.991], [8.788, 6.675, 15.41], [3.792, 6.849, 17.643], [0.261, 7.076, 24.493], [8.32, 3.574, 24.547], [4.213, 8.822, 24.123], [6.877, 7.073, 23.024], [9.18, 1.844, 19.898], [0.213, 5.329, 22.535], [2.706, 3.742, 14.805], [7.989, 1.823, 22.736], [6.954, 6.992, 20.627], [6.926, 10.358, 20.924], [7.208, 1.682, 19.986], [1.628, 3.573, 23.019], [0.884, 8.875, 20.148], [8.32, 7.072, 24.549], [5.509, 0.075, 24.497], [7.989, 5.324, 22.735], [0.019, 9.955, 15.129], [0.606, 1.666, 20.087], [7.991, 8.822, 22.736], [5.509, 3.575, 24.498], [4.213, 5.323, 24.124], [5.065, 4.548, 18.806], [4.941, 1.24, 20.012], [4.214, 1.822, 24.125], [4.629, 9.925, 20.719], [5.5, 8.813, 19.421], [0.214, 8.828, 22.536], [5.463, 5.328, 22.541], [6.987, 3.55, 20.818], [0.26, 3.574, 24.491], [3.068, 3.574, 24.547], [0.657, 7.466, 15.965], [1.153, 3.572, 20.804], [7.618, 8.755, 19.669], [3.319, 5.895, 15.293], [6.878, 0.072, 23.025], [0.926, 7.79, 18.334], [9.433, 8.826, 20.284], [1.372, 6.966, 20.861], [3.068, 0.073, 24.547], [6.744, 5.2, 19.696], [0.213, 1.828, 22.534], [2.742, 8.824, 22.732], [9.773, 1.635, 16.977], [9.465, 5.323, 24.121], [6.877, 3.574, 23.024], [5.462, 1.828, 22.54], [0.377, 5.339, 20.295], [6.886, 2.632, 18.222], [3.068, 7.073, 24.546], [4.064, 8.828, 17.843], [2.741, 5.324, 22.734], [7.322, 0.018, 18.328], [10.362, 1.118, 13.592], [6.562, 3.376, 15.679], [1.033, 5.063, 18.339], [8.046, 2.382, 16.486], [8.555, 8.069, 17.888], [8.937, 7.354, 12.383], [8.537, 2.065, 14.375], [3.81, 6.641, 13.348], [6.811, 0.641, 15.799], [10.298, 8.077, 14.104], [2.428, 0.109, 12.738], [4.76, 0.465, 17.48], [5.834, 8.795, 16.805], [9.046, 5.535, 19.428], [0.52, 10.419, 18.715], [1.789, 2.349, 18.472], [6.296, 1.951, 13.912], [9.074, 6.288, 17.268], [1.245, 2.377, 15.169], [4.158, 2.478, 18.385], [5.194, 5.298, 16.552], [1.237, 4.755, 15.867]]}, "structure_after_r2SCAN": {"cell_angstrom": [10.5, 10.5, 30.0], "elements": "O O Si Si O O O O O Si O O O Si Si Si O O Si O Si O O Si O Si O Si O O O O O O O Si Si O Si O Si Si Si O O O Si Si O Si O O O O Si O O Si O O O O O O Si O O O O O Si O Hf O O O O Hf Hf Hf O O O O O Hf O Hf O Hf O O O O Hf Hf O O Hf O O O Hf Hf Hf O O O O Hf O O Hf O O Hf Hf O O O O O O O O Hf O Hf O O O O Hf O O O Hf Hf O Hf O O Hf O O Eu O O U O O O Eu O Eu O O O O O O Eu U O Eu Eu O", "tags": "01011100010100111110101100111011011000000010000101000001101110110101001122121222111121212111222212121112122211222112112212211112111212212221121211111111111111111111111", "positions_angstrom": [[4.548, 9.423, 6.492], [9.813, 3.47, 9.572], [1.286, 8.733, 9.102], [0.536, 2.464, 10.079], [5.209, 0.246, 12.719], [3.658, 1.707, 11.091], [8.358, 1.677, 8.663], [8.595, 7.397, 7.956], [8.01, 4.345, 7.768], [4.352, 5.471, 10.24], [7.079, 8.586, 6.003], [1.654, 3.644, 10.444], [4.397, 6.359, 8.879], [4.321, 5.8, 7.383], [5.445, 9.139, 12.415], [3.788, 1.105, 12.569], [8.991, 8.718, 10.198], [7.982, 4.924, 12.314], [9.132, 5.795, 11.642], [0.946, 1.65, 8.645], [9.375, 7.386, 9.335], [2.76, 8.645, 8.414], [5.923, 1.44, 9.881], [6.449, 10.082, 16.91], [8.089, 6.135, 5.777], [7.242, 4.876, 6.423], [6.882, 9.068, 11.659], [4.54, 2.319, 9.89], [4.002, 2.18, 13.722], [6.336, 0.711, 5.521], [4.062, 8.769, 11.526], [2.899, 5.845, 10.934], [6.229, 2.314, 7.56], [5.376, 8.191, 13.668], [2.424, 4.516, 12.963], [0.662, 1.818, 7.034], [0.393, 9.435, 6.427], [3.767, 2.085, 8.494], [6.037, 2.273, 5.962], [2.039, 2.406, 6.458], [8.977, 3.139, 8.232], [6.831, 1.205, 8.561], [2.478, 9.116, 11.9], [0.237, 0.528, 6.128], [6.647, 10.227, 7.94], [4.456, 2.57, 5.822], [3.451, 2.866, 7.077], [8.486, 8.802, 11.738], [1.895, 8.942, 5.985], [1.72, 4.812, 11.545], [9.952, 2.892, 6.949], [6.951, 3.549, 5.451], [3.434, 4.455, 7.359], [9.718, 8.455, 5.834], [8.378, 7.651, 6.369], [4.634, 3.93, 9.935], [5.479, 5.797, 11.407], [3.227, 8.516, 6.84], [0.274, 1.664, 11.433], [0.214, 5.439, 11.906], [6.202, 3.16, 12.06], [3.613, 6.975, 6.512], [5.672, 5.054, 13.838], [9.336, 9.682, 12.764], [6.135, 9.835, 6.442], [8.849, 6.058, 10.088], [0.512, 7.299, 9.278], [1.913, 7.97, 12.887], [0.296, 9.447, 8.04], [5.799, 5.492, 6.817], [6.351, 4.704, 12.411], [1.572, 9.34, 10.575], [2.222, -0.153, 22.798], [6.057, 8.601, 22.319], [2.674, 8.469, 16.59], [0.853, -0.149, 24.271], [3.509, 8.967, 19.493], [10.059, 1.596, 23.898], [2.221, 6.847, 22.797], [10.059, 8.595, 23.901], [7.364, 5.595, 18.009], [9.601, 3.828, 17.012], [2.011, -0.048, 20.795], [4.154, 3.371, 16.346], [6.102, 6.85, 24.277], [0.987, 2.996, 16.928], [8.914, -0.154, 24.327], [2.287, 6.231, 16.902], [3.334, 1.597, 22.515], [0.772, 8.993, 17.012], [8.75, 6.238, 15.549], [4.147, 6.526, 17.684], [0.854, 6.85, 24.272], [8.913, 3.347, 24.325], [4.806, 8.595, 23.902], [7.47, 6.847, 22.803], [9.534, 1.629, 19.622], [0.806, 5.103, 22.314], [2.979, 3.688, 14.762], [8.582, 1.597, 22.515], [7.452, 6.864, 20.597], [7.403, 10.111, 20.708], [7.542, 1.456, 19.826], [2.221, 3.347, 22.798], [1.293, 8.646, 20.083], [8.913, 6.846, 24.328], [6.102, -0.151, 24.276], [8.582, 5.098, 22.514], [0.277, 9.631, 15.126], [0.955, 1.439, 19.989], [8.584, 8.596, 22.515], [6.102, 3.349, 24.277], [4.806, 5.096, 23.903], [5.211, 4.299, 18.947], [5.362, 0.918, 19.864], [4.806, 1.596, 23.904], [5.095, 9.591, 20.557], [5.93, 8.499, 19.23], [0.807, 8.601, 22.315], [6.056, 5.102, 22.32], [7.455, 3.342, 20.639], [0.853, 3.348, 24.27], [3.661, 3.348, 24.325], [0.569, 7.039, 16.021], [1.667, 3.326, 20.621], [8.066, 8.53, 19.48], [3.572, 5.777, 15.254], [7.471, -0.154, 22.804], [1.144, 7.407, 18.371], [9.845, 8.729, 20.151], [1.997, 6.772, 20.715], [3.662, -0.154, 24.326], [6.738, 5.033, 19.893], [0.806, 1.602, 22.313], [3.335, 8.597, 22.511], [10.106, 1.372, 16.712], [10.058, 5.097, 23.9], [7.47, 3.347, 22.803], [6.055, 1.602, 22.319], [1.025, 5.162, 20.108], [7.055, 2.392, 18.091], [3.66, 6.847, 24.325], [4.378, 8.521, 17.717], [3.334, 5.097, 22.513], [7.6, -0.156, 18.091], [10.632, 0.953, 13.655], [6.913, 3.274, 15.663], [1.6, 4.771, 18.214], [8.327, 2.125, 16.47], [9.083, 8.025, 17.689], [8.873, 7.279, 12.347], [8.759, 1.935, 14.381], [3.955, 6.599, 13.297], [6.958, 0.485, 15.642], [10.391, 7.788, 14.078], [2.53, 0.058, 12.737], [4.94, 0.116, 17.338], [6.121, 8.525, 16.613], [9.711, 5.556, 19.284], [0.928, 10.127, 18.574], [2.047, 2.05, 18.331], [6.474, 1.953, 13.86], [9.372, 6.014, 17.33], [1.579, 2.232, 15.103], [4.374, 2.222, 18.322], [5.579, 5.137, 16.539], [1.492, 4.603, 15.8]]}, "run_times": ["melt and quench of 2 cells with the learned potential PET-MAD, 64 runs (167 atoms): 3,577 to 6,317 s each on 4 vCPUs (AMD EPYC, Intel Xeon).", "r²SCAN relaxation in VASP, 128 runs (167 atoms): 1,064 to 16,756 s each on 16 vCPUs (AMD EPYC, Intel Xeon).", "HSE06 single point in VASP, 4 runs (167 atoms): 1,799 to 2,546 s each on 16 vCPUs (AMD EPYC)."]}